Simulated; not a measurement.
{"formula": "La3BiN", "space_group": "P6_3/mmc", "property": "Bader charges", "method": {"name": "r²SCAN+rVV10, with Bader's analysis of the density", "program": "our DFT code", "known_error": "In our tests on over 100 crystals, our DFT code's and VASP's mean charges of an element differed by 0.01 e in the median, and by about 0.3 e at most, in perchlorates, where our DFT code's match a calculation with all the electrons."}, "notes": ["A Bader charge is not an oxidation state: in a salt it's usually smaller, and in an alloy it also counts how the atoms share the space.", "Our own script averages the atoms' charges, and gives any maximum of the density on a bond between two like atoms of a non-metal or metalloid to those atoms.", "Electrons between the atoms, as in an electride, count as an atom's unless the density has a maximum there.", "The values leave out spin–orbit coupling."], "caution": "The crystal's structure or ground state is in some doubt; see the notes after the results.", "values": {"mean_charges_e": {"La": 1.18, "Bi": -1.8, "N": -1.75}, "mean_basin_volumes_Å3": {"La": 24.8, "Bi": 44.3, "N": 13.6}}, "structure": {"cell": {"a": 7.139, "c": 6.001}, "sites": [["La", "6h", 0.8363, 0.6726, 0.25], ["Bi", "2c", "1/3", "2/3", 0.25], ["N", "2a", 0, 0, 0]], "relaxed_in": "r²SCAN+rVV10", "starting_structure": "a calculated one from the Open Quantum Materials Database"}, "ground_state": {"method": "r²SCAN+rVV10", "program": "our DFT code", "energy_above_hull_meV_per_atom": 19, "magnetic_order": "ferromagnetic", "kind_of_order_is_decided_in_this_method": false}, "notes_on_the_results": {"notes": ["The remaining notes are on the crystal's structure and ground state.", "The magnetic order is undecided, since a rougher run with opposed spins, which are slight within the atomic spheres, ended near or below parallel spins and wasn't followed up. DFT often gives a metal weak moments that the real one lacks, so this one's may not be real."]}, "run_times": {"this_property": ["Our DFT code, r²SCAN+rVV10 single point with Bader charges (10 atoms, 392 k-points, spin-polarised): 35 s on 16 vCPUs (AMD EPYC)."]}}